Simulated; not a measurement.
{"formula": "MgZrRhPt", "space_group": "F-43m", "property": "relaxed structure and formation energy", "method": {"name": "r²SCAN", "program": "our DFT code", "known_error": "On alloys and other crystals with few anions or none in our tests, it missed measured formation enthalpies by 0.05 eV per atom and volumes by 1.5% on average. Its competing phases and elements may have used any of our builds. Put on one zero, their energies agreed within 0.13 meV per atom in nine of ten, but about one magnetic run in fifty ended in another state."}, "notes": ["A learned potential took the relaxation's first steps, and DFT finished it. No distortion of lower symmetry was looked for, except any that an order of spins or orbitals brings, so the crystal may be unstable against one.", "The values with spin–orbit coupling rest on a further run, with no atom moved. All the others leave it out. In our tests on six compounds, our DFT code and VASP differed by 0.01 eV per atom on average in the coupling's effect on the formation energy.", "The hull is built from a list of measured and predicted phases of these elements, in the same method. Most of those were relaxed by a learned potential and then loosely by DFT, which in a few left the potential's cell as it was.", "In our tests the cohesive energies of 22 transition metals missed by 0.4 eV per atom on average, and a compound carries its elements' errors in proportion.", "The states at the Fermi level are averaged over about 0.1 eV.", "The formation energy is relative to hcp Mg, ω-Zr (lower in r²SCAN than its usual form), fcc Rh and fcc Pt.", "Our list of phases has no other structure of this formula, so none was compared."], "caution": "Some of these results are doubtful; see the notes after them.", "values": {"formation_energy_eV_per_atom": -0.917, "energy_above_hull_meV_per_atom": 37, "cohesive_energy_eV_per_atom": 5.55, "band_gap_eV": 0.0, "states_at_fermi_level_per_eV_per_atom": 0.62, "unenhanced_sommerfeld_coefficient_mJ_per_K2_per_mol_of_atoms": 1.47, "density_g_per_cm3": 10.27, "volume_Å3_per_atom": 16.72, "magnetic_order": "none", "list_of_orders": [{"order": "parallel spins (0.2 μB on Rh)", "energy_meV_per_magnetic_atom": -3.4}, {"order": "no moments", "energy_meV_per_magnetic_atom": 0}], "formation_energy_with_spin_orbit_eV_per_atom": -0.907, "band_gap_with_spin_orbit_eV": 0.0, "states_at_fermi_level_with_spin_orbit_per_eV_per_atom": 0.65, "dimensions_of_bonding": 3, "is_polar": false, "nearest_neighbours_Å": {"Mg–Pt": 2.79, "Mg–Rh": 2.79, "Zr–Rh": 2.79}, "neighbours": {"Mg": "4 Rh at 2.79 Å, 4 Pt at 2.79 Å and 6 Zr at 3.22 Å", "Zr": "4 Rh at 2.79 Å, 4 Pt at 2.79 Å and 6 Mg at 3.22 Å", "Rh": "4 Mg at 2.79 Å, 4 Zr at 2.79 Å and 6 Pt at 3.22 Å", "Pt": "4 Mg at 2.79 Å, 4 Zr at 2.79 Å and 6 Rh at 3.22 Å"}, "lowest_mixture_of_other_formulas": [{"formula": "MgZrRh2", "space_group": "Fm-3m", "share_of_atoms": 0.5, "formation_energy_eV_per_atom": -0.85, "structure_is_from": "the Materials Project"}, {"formula": "MgPt", "space_group": "P4/mmm", "share_of_atoms": 0.25, "formation_energy_eV_per_atom": -0.912, "structure_is_by_analogy": true}, {"formula": "ZrPt", "space_group": "Cmcm", "share_of_atoms": 0.25, "formation_energy_eV_per_atom": -1.207, "structure_is_from": "the Materials Project"}], "energy_above_that_mixture_meV_per_atom": 37}, "structure": {"cell": {"a": 6.443}, "sites": [["Mg", "4a", 0, 0, 0], ["Zr", "4b", 0.5, 0.5, 0.5], ["Rh", "4c", 0.25, 0.25, 0.25], ["Pt", "4d", 0.75, 0.75, 0.75]], "relaxed_in": "r²SCAN", "before_relaxation": {"source": "a calculated one from the Alexandria database", "space_group": "F-43m", "cell": {"a": 6.492}, "sites": [["Mg", "4a", 0, 0, 0], ["Zr", "4b", 0.5, 0.5, 0.5], ["Rh", "4c", 0.25, 0.25, 0.25], ["Pt", "4d", 0.75, 0.75, 0.75]]}}, "notes_on_the_results": {"notes": ["In a separate calculation of its elastic constants at 0 K, a strain lowered the structure's energy, so it came out mechanically unstable. These values are for it undistorted.", "This is the lowest state found from eight collinear starts. The list's distances and energies, per Rh, are from rougher runs with fewer k-points, on the structure relaxed from parallel spins. With the two compared states relaxed and with the full k-points, the lowest of them loses its moments."]}, "run_times": {"relaxation_and_ground_state": ["The learned potential PET-MAD, first guess at the structure, which DFT may not use (4 atoms): 12 s on 4 vCPUs (AMD EPYC).", "Our DFT code, r²SCAN single point, 12 runs: from 4 s (4 atoms, 8×8×8 k-mesh, light settings) to 52 s (8 atoms, 256 k-points, spin-polarised, light settings) on 4 vCPUs (AMD EPYC), summing to 2.7 min.", "Our DFT code, r²SCAN relaxation, 2 runs (4 atoms, 4 steps): 9 s (8×8×8 k-mesh) and 17 s (15×15×15 k-mesh) on 4 vCPUs (AMD EPYC).", "Our DFT code, r²SCAN relaxation, 4 runs (4 atoms, 15×15×15 k-mesh, spin-polarised, 4 steps): 13 to 14 s each on 16 vCPUs (AMD EPYC), summing to 53 s.", "Our DFT code, r²SCAN single point with band energies (4 atoms, 9×9×9 k-mesh, bands at 132 k-points): 11 s on 4 vCPUs (AMD EPYC).", "Our DFT code, r²SCAN single point with density of states (4 atoms, 13×13×13 k-mesh): 12 s on 4 vCPUs (AMD EPYC).", "Our DFT code, r²SCAN+SOC single point with density of states (4 atoms, 13×13×13 k-mesh): 12 s on 16 vCPUs (AMD EPYC).", "Together these used 32 vCPU-minutes."]}}